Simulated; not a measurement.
{"formula": "GaAl3P4", "space_group": "P-43m", "property": "point defect", "of": {"defect": "Mg on Al's site"}, "method": {"name": "r²SCAN supercell at one k-point, searched from several starting structures in PBEsol, corrected for its size, and set against HSE06's band edges", "program": "VASP 6.6.1, with our DFT code for the band edges and the permittivity, and pydefect 0.10.1 for the correction", "known_error": "Twenty-four acceptors' levels were 0.26 eV from measured ones on average, and mostly too deep, and localised holes were up to 0.8 eV too deep; formation energies were 0.5 eV off for Schottky and Frenkel pairs, nearly all in halides, and a like calculation of neutral oxygen vacancies was 0.8 eV off."}, "notes": ["Only the nearest neighbours are listed, so longer bonds may be left out.", "The remaining notes are on the crystal's structure and ground state.", "The gap in r²SCAN is typically 20 to 30% too narrow, by our tests."], "caution": "Some of these results are doubtful; see the notes after them.", "structure": {"cell": {"a": 5.474}, "sites": [["Ga", "1a", 0, 0, 0], ["Al", "3c", 0, 0.5, 0.5], ["P", "4e", 0.2502, 0.2502, 0.2502]], "relaxed_in": "r²SCAN", "starting_structure": "an ordered model of a disordered alloy, made by putting other elements into a structure from the Materials Project or the Crystallography Open Database and relaxing it with the learned potential PET-OMat"}, "values": {"host_band_gap_eV": 2.31, "stable_charges": [0, -1], "further_charges_may_be_stable": true, "transition_levels": [{"charges": "0/-1", "above_valence_band_eV": null, "below_conduction_band_eV": null}], "formation_energy_with_fermi_level_at_valence_band_top_eV": {"+1": 2.5, "0": null, "-1": 1.86}, "formation_energy_with_fermi_level_in_mid_gap_eV": 0.71, "growth_for_these_energies": {"favours_the_defect": "most", "chemical_potentials_from_elements_at_0_K_eV": {"Mg": -1.25, "Al": -1.3}, "in_equilibrium_with": ["solid GaP from the Materials Project", "solid Mg₃P₂ from the Materials Project", "solid MgP₄ from the Materials Project"]}, "unpaired_electrons": {"0": 1, "-1": 0}}, "ground_state": {"method": "r²SCAN", "program": "our DFT code", "energy_above_hull_meV_per_atom": 3, "magnetic_order": "none"}, "notes_on_the_results": {"notes": ["Charges from +3 to −1 were calculated, in a supercell of 48 atoms whose images lie 9.5 Å apart. There, at one mean-value k-point, away from Γ, VASP relaxed 15 defect structures with PBEsol, and then, with r²SCAN, the best at each charge that the defect held. A relaxation stops, often at its first step in the second functional, once it is predicted to gain under 4 meV more in the first or 8 meV in the second, and that gain is counted. One that runs out of steps may have up to 50 meV left. The size correction (after Kumagai and Oba) uses a static permittivity of 10.0.", "Aligned by the mean electrostatic potential, HSE06's valence-band top lies 0.30 eV below r²SCAN's, and its conduction-band bottom 0.07 eV above r²SCAN's, whose gap is 1.94 eV with the supercell's settings. Unless it is said below, a deep level stays put while those edges move, so its depth changes by that edge's shift.", "With r²SCAN, VASP also ran the states that are stable or nearly so in a larger supercell, of 96 atoms whose images lie 13.4 Å apart, but at a charge of 0, a carrier that was held in the first cell didn't stay localised there. So they all keep the first cell's energies, of which that state's is less sure than usual.", "It isn't known whether the defect can turn positive.", "At a charge of −1, it has 4 P at 2.47 Å, where Al had 4 P at 2.37 Å. At a charge of 0 the defect has the localised hole. 39% of its orbital is on one P, with 16% in all on two more P nearby. The first P's 2 bonds to Al, of 2.33 Å, lengthen by 0.03 Å, its bond to Ga, of 2.34 Å, lengthens by 0.04 Å, and its bond to Mg, of 2.47 Å, lengthens by 0.15 Å.", "These energies put the crystal 3 meV per atom above its competing phases of other formulas, which is within the functional's error, so it is taken as level with them, which narrows the chemical potentials' range or fixes them.", "The following capture's numbers are only for information, and aren't settled, since the energy of one of its two charges isn't. At a charge of 0 the defect can capture an electron from the conduction-band bottom, which frees 2.13 eV. The atoms then move, by 1.3 amu^½ Å in mass-weighted distance, and give 0.23 eV to phonons, so the emission peaks at 1.90 eV. Of that relaxation, 0.06 eV is the correction for the cell's size, mostly for the ions' polarisation beyond it. The motion and its forces are only those within the cell. By the forces that set off that motion, the phonons' mean energy is 39 meV, and so the Huang–Rhys factor is 6.0. That makes the band 0.22 eV wide at half its height in the cold, and 0.28 eV at 300 K. The two states' parabolas cross 3.9 eV up, which is the classical barrier to capture without light. Any error in HSE06's gap passes into these energies.", "At a charge of 0 the hole was trapped only in the first supercell, so it may be shallow, and that charge's energy and levels aren't settled.", "These numbers aren't settled, and are only for information. With the Fermi level at the valence-band top, the formation energy came out at 1.68 eV at a charge of 0. A localised carrier's energy is from an orbital of the distorted cell without it, and moves with its band edge from r²SCAN to HSE06. Counted from the valence-band top, the runs put the level (0/−1) at 0.18 eV.", "With the Fermi level less than 0.45 eV below the conduction-band bottom its energy is below zero, so it would form until it had pushed the Fermi level back."]}, "run_times": {"this_property": ["Our DFT code, r²SCAN single point (8 atoms, 54 k-points): 3 s on 4 vCPUs (AMD EPYC 9R45).", "Our DFT code, HSE06 single point with band energies (8 atoms, 54 k-points, bands at 1 k-point): 11 s on 16 vCPUs (AMD EPYC).", "Our DFT code, r²SCAN single point with band energies (8 atoms, 108 k-points, bands at 4 k-points): 4 s on 4 vCPUs (AMD EPYC).", "Our DFT code, r²SCAN DFPT Γ-point phonons, permittivity and Born charges with their ground state (8 atoms, 5×5×5 k-mesh, 5×5×5 k-mesh for the density and further k-points of its own for the field's response): 39 s on 4 vCPUs (Intel Xeon 6975P-C).", "pydefect, finite-size charge corrections, 20 runs: 2 to 3 s each on 4 vCPUs (AMD EPYC), summing to 41 s.", "Its runs, timed or not, include those on the perfect crystal, and any on an element, but not those behind its hull of competing phases."]}}